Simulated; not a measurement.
{"formula": "Gd3Co3Ga", "space_group": "Cmcm", "property": "magnetic moments under pressure", "method": {"name": "r²SCAN, from cells of slightly less and more volume with the shape and atoms relaxed, at 0 K", "program": "dft", "known_error": "In our tests of r²SCAN on three strongly magnetic metals, the net moment's fall with pressure was within 12% of the measured one in two of them, but three times too small in YFe₂, and in 29 crystals whose d ln m/d ln V was 1 or more, another meta-GGA found no magnetic order in half, and typically differed by a factor of two in the rest."}, "notes": ["The remaining notes are on the crystal's structure and ground state.", "r²SCAN puts the magnetic metals Cr, Fe and Co too low in energy beside many of their compounds, so one that has been made can seem unstable, most of all where that element is among its competing phases.", "r²SCAN can give a metal moments that are too large, or that the real one lacks, and can choose the wrong order."], "values": {"log_moment_slope_with_log_volume": 0.33, "hydrostatic_bulk_modulus_GPa": 73.9}, "structure": {"cell": {"a": 4.287, "b": 10.23, "c": 12.595}, "sites": [["Gd", "4c", 0, -0.0143, 0.25], ["Gd", "8f", 0, 0.2737, 0.1058], ["Co", "4c", 0, 0.6683, 0.25], ["Co", "8f", 0, 0.434, 0.5857], ["Ga", "4a", 0, 0, 0]], "relaxed_in": "r²SCAN", "starting_structure": "a calculated one from the Open Quantum Materials Database"}, "ground_state": {"method": "r²SCAN", "program": "dft", "energy_above_hull_meV_per_atom": 52, "magnetic_order": "ferrimagnetic"}, "notes_on_the_results": {"notes": ["With 2% less and more volume (steps of 0.02 in ln V), and the shape and atoms relaxed, in the same magnetic order, the pressure changes by +1.55 and −1.41 GPa, which is a bulk modulus of 73.9 GPa. Each 1% of volume changes a by 0.21%, b by 0.56% and c by 0.24%.", "The integral of the spin density's size, which is 4.07 μB per atom, changes by −0.66% when squeezed and by +0.66% when stretched, so d ln m/d ln V is 0.33. The net moment changes by +0.020 and −0.012 μB per formula unit."]}, "run_times": {"this_property": ["r²SCAN relaxation in a fixed cell, 8 runs (14 atoms, 324 k-points, spin-polarised): from 2.0 min (3 steps) to 4.0 min (4 steps) on 16 vCPUs (Intel Xeon), summing to 21 min."]}}